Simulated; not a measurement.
{"formula": "YPd3O6", "space_group": "Cmmm", "property": "orbital make-up of the electronic states", "method": {"name": "r²SCAN, with Löwdin's projections of the states", "program": "our DFT code", "known_error": "In our tests on 61 crystals, our DFT code and VASP agreed within 0.05 eV on a centre and 1 point on a share nine times in ten, but another choice of orbitals often changes a share by 10 to 60% of itself, and typically moves a centre by 0.1 eV, or by 0.3 for an early metal's d and 0.7 for a metal's p."}, "notes": ["Our DFT code projects the states on free atoms' orbitals, made orthogonal by Löwdin's method, and our own script averages over energy, so counts and shares are approximate.", "A shell's centre is the mean energy of the middle 80% of its filled states, over all its element's atoms, and its marks are the means around their 10% and 90% points. Its count includes its share of the bonds, so a formally empty shell has one too.", "What a shell has below the lowest energy that is counted, as in the 2s bands of N, O and F, is left out, so its count can be short.", "Energies are from the Fermi level, and states are counted down to −12 eV. A shell may have gaps between its marks, so its centre is a mean and needn't be a level. Weight in a distant band can pull a mark far out, and the centre too.", "Densities of states are of both spins, and are converged to about 5%, except beside narrow peaks and in dips. Those at the Fermi level are averaged over about 0.1 eV, so beside a steep edge they take in its tail.", "The rest of the states lies in shells that aren't named, such as most elements' outer s, or in no orbital, as between the atoms. Most metals' empty p shells aren't projected on, so their neighbours' counts and shares take in part of that weight.", "The d shell of Y is wide enough to take in part of the neighbours' states, so its weight in the filled states and at the Fermi level can be too high.", "The remaining notes are on the crystal's structure and ground state.", "Without a U, r²SCAN can turn an insulating oxide or halide with moments into a metal.", "r²SCAN can give a metal moments that are too large, or that the real one lacks, and can choose the wrong order."], "structure": {"cell": {"a": 7.048, "b": 10.047, "c": 3.395}, "sites": [["Y", "2a", 0, 0, 0], ["Pd", "2b", 0.5, 0, 0], ["Pd", "4f", 0.25, 0.25, 0.5], ["O", "4j", 0, 0.1537, 0.5], ["O", "8p", 0.2092, 0.3702, 0]], "relaxed_in": "r²SCAN", "starting_structure": "a calculated one from the Alexandria database"}, "values": {"filled_shells": {"Y 4d": {"electrons_per_atom": 1.1, "centre_eV": -4.99, "lower_mark_eV": -7.2, "upper_mark_eV": -2.2}, "Pd 4d": {"electrons_per_atom": 8.2, "centre_eV": -3.79, "lower_mark_eV": -7.0, "upper_mark_eV": -1.5}, "O 2p": {"electrons_per_atom": 4.9, "centre_eV": -4.62, "lower_mark_eV": -7.1, "upper_mark_eV": -1.9}}, "states_at_the_fermi_level_per_eV_per_atom": 0.17, "mean_states_per_eV_per_atom_in_ranges_from_the_fermi_level": {"−1.5 to 0 eV": 0.26, "−0.3 to 0 eV": 0.12, "0 to 0.3 eV": 0.44, "0 to 1.5 eV": 0.42}, "shares_at_the_fermi_level_percent": {"Pd 4d": 51, "O 2p": 37, "Y 4d": 3, "the rest": 9}, "states_at_the_fermi_level_per_eV_per_atom_of_its_element": {"Y 4d": 0.044, "Pd 4d": 0.28, "O 2p": 0.1}}, "ground_state": {"method": "r²SCAN", "program": "our DFT code", "energy_above_hull_meV_per_atom": 42, "magnetic_order": "antiferromagnetic"}, "notes_on_the_results": {"notes": ["Within 1.5 eV of the Fermi level the density of states, per eV and atom and averaged over about 0.1 eV, is highest (0.61) at the lower end of that range. Within 1.5 eV of the Fermi level it is lowest (0.081) at −0.65 eV."]}, "run_times": {"this_property": ["Our DFT code, r²SCAN single point with density of states (20 atoms, 220 k-points, 1,330-point k-mesh for the density of states, spin-polarised): 1.8 min on 16 vCPUs (AMD EPYC)."]}}